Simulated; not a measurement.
{"property": "core-level binding energies and their shifts (XPS)", "surface": "bare Pt(111)", "species": "What this step leaves on the surface.", "step": "Dissociative adsorption, on bare Pt(111): RuCp₂ dissociates at a C–H bond of a ring", "equation": "RuCp₂ → C₁₀H₉Ru* + H*", "notation": "A star marks what is bound to the surface. Cp is cyclopentadienyl.", "molecules": ["RuCp₂, bis(cyclopentadienyl)ruthenium"], "structure_from": "r²SCAN+rVV10 in our DFT code relaxed it, after a search with a learned potential. Nothing here shows that the step occurs, and the product may have lower forms.", "series": ["Core levels after a step on several surfaces: RuCp₂ dissociates at a C–H bond of a ring, changing the surface"], "slab": "The slab was cut from the bulk crystal, with 4 atomic layers. The lowest 2 are held at the bulk's places. Here its cell has 64 Pt, Ru, 10 C and 10 H in all, on 1.07 nm², which makes 0.94 of the added species per nm².", "definition": "A binding energy is the energy that takes one electron out of that atom's core shell, with the other electrons relaxed and the nuclei held, as in the main line of an X-ray photoelectron spectrum (XPS). It counts from the Fermi level. For a shift from a gas, the clean face's work function is added. A shift is this line less the other, so that a positive one is a higher binding energy. Its initial-state part is the change in the depth of the shell's Kohn–Sham level without a hole, and its final-state part is the rest, which is negative where the hole is better screened. Satellites, multiplets and vibrations are left out.", "method": "Plane-wave PAW DFT in VASP 6.6.1, in r²SCAN, RPBE and PBEsol, all on that one structure, with a cutoff of 450 eV, real-space projectors, Gaussian smearing of 0.15 eV, a Γ-centred 3×3 mesh, and the Coulomb kernel cut off across the vacuum. The PAW files are Pt, Ru, C and H. Each energy is the difference of two self-consistent total energies, with and without the hole (ΔSCF). The hole is spherical and has no spin, and the rest of the core is frozen. The runs have no spin. The electron goes to the Fermi level. Our own classical correction, for a charge and its mirror image with the calculated dipole, takes out the repulsion of the hole's periodic images. Charges are Bader's, from critic2, and count the hole's own. They're only a rough guide to a shift, since a hole makes its atom's basin swell, and the border between two atoms of one element moves easily. So a species' gain of Bader electrons overstates what the hole draws from the slab, most of all where its atom is bonded to the surface. A bond here is a distance within about 0.4 Å of the sum of two covalent radii.", "scale": "The calculation gives only differences, so each functional is made to match one measured line of each element, which no shift depends on: Ru 3d5/2 at 280 eV from the Fermi level in ruthenium (as given by the X-Ray Data Booklet); C 1s at 290.84 eV in CH4 gas (as given by Wang and Chong, 2025); Pt 4f7/2 at 71.07 eV from the Fermi level in platinum (as given by NIST Technical Note 1289).", "known_errors": "Our lab check was on faces of metals, clean and with atoms or small molecules. r²SCAN missed 19 measured shifts of the substrate's own top atoms by 0.07 eV on average, or 20% of their mean size (RPBE by 0.06 eV and PBEsol by 0.06 eV), and by 0.1 at most, and had the right sign in 15 of the 15 of 0.2 eV or more. It missed 34 binding energies by 0.20 eV on average, or 0.05% (RPBE by 0.26 eV and PBEsol by 0.27 eV), and by 0.7 at most. In a change of those from one species or surface to another it missed by 0.29 eV, or 23% of the changes' mean size. That met our own marks. It had no case like this one, with such a species on this sort of substrate, so these values' errors may be larger. A transition metal's own line in a compound is less sure: r²SCAN missed 6 measured shifts of Ti, Cr, Fe and Co between gases by 0.45 eV on average, or 18% (HSE06 by 0.30 eV). The scale of Ru is set in a metallic crystal, and carries over to other materials less well. On such scales r²SCAN's binding energies of gases were off from measurements by -0.1 to +0.1 eV for Sn, -1.2 to -0.3 eV for Ti, -1.1 to -0.3 eV for Cr, +0.3 to +0.4 eV for Fe and +0.2 to +0.9 eV for Co (at most 0.3%), and no other element was tested. A distance between such a line and another element's has that error too, and shifts between like compounds should be surer. On the molecules by which we chose the PAW files, r²SCAN's shifts differed on average from those of all-electron PySCF, whose whole core relaxes, by 0.34 eV for Ru (5%; 3 molecules; 0.07 eV in the final-state part alone), 0.05 eV for C (1%; 10 molecules; 0.03 eV in the final-state part alone) and 0.03 eV for Pt (2%; 3 molecules; 0.05 eV in the final-state part alone). In tests on Al, Cu or Ru, a line moved by 0.02 eV on average and 0.07 at most with the holes twice as far apart, at the same coverage (6 holes, in PBEsol); by 0.01 eV on average and 0.02 at most with a finer k-mesh (6 holes, in PBEsol); by 0.04 eV on average and 0.14 at most with a cutoff of 600 eV and exact projectors (6 holes, in r²SCAN). At the top of a tall species the holes' distance moved one by 0.11 eV. No thicker slab of a metal was tested. No shift of a surface species from a free molecule was checked against measurements, and such a one also has the error of the face's vacuum level. The lines are for this coverage, and include the field of the species in the other cells. In three PBEsol tests outside metals, a quarter of the coverage moved a line by 0.14 to 0.37 eV, or 14 to 27% of the species' change to the vacuum level. A line also depends on its structure: bonds 0.02 Å shorter moved one molecule's Hf 4f by 0.22 eV.", "doubts_on_the_structure": ["The program warned of the electronic state or energy of the lowest product (unconfirmed nonmagnetic state)."], "substrate": {"about": "Its own lines are of a hole in a supercell of 64 atoms of the bulk crystal, at the slab's calculated lattice. The scales' crystals have lattices of their own, so even a pure metal's line can differ a little from the one that sets its scale.", "binding_energy_eV": {"Pt 4f7/2": {"r²SCAN": 71.06, "RPBE": 71.06, "PBEsol": 71.06}}, "clean_face's_work_function_eV": {"r²SCAN": 5.79, "RPBE": 5.53, "PBEsol": 5.84}, "work_function_with_the_species_in_r²SCAN_eV": 3.61}, "lines": [{"line": "Ru 3d5/2", "atom": "Ru1", "which_is": "Ru in C10H9Ru, bonded to 10 C, and to Pt of the surface", "atoms_like_it_with_itself": 1, "bond_lengths_ang": {"C": "2.15 to 2.32", "surface Pt": [3.03]}, "height_over_the_clean_face's_outermost_heavy_atom_ang": 3.2, "binding_energy_eV": {"r²SCAN": 280.4, "RPBE": 280.39, "PBEsol": 280.34}, "shifts": [{"from": "free RuCp2's Ru bonded to 10 C", "eV": {"r²SCAN": 0.42, "RPBE": 0.26, "PBEsol": 0.46}, "initial-state_part_in_r²SCAN_eV": 3.1, "final-state_part_in_r²SCAN_eV": -2.68}], "in_r²SCAN": {"bader_charge_without_and_with_the_hole_e": [0.66, 0.38], "species'_gain_of_bader_electrons_with_the_hole": 0.82, "correction_for_the_hole's_images_already_included_eV": -0.02}}, {"line": "C 1s", "atom": "C2", "which_is": "C in C10H9Ru, bonded to 2 C and Ru, and to Pt of the surface", "atoms_like_it_with_itself": 1, "bond_lengths_ang": {"C": [1.44, 1.44], "Ru": [2.32], "surface Pt": [1.95]}, "height_over_the_clean_face's_outermost_heavy_atom_ang": 2.1, "binding_energy_eV": {"r²SCAN": 284.26, "RPBE": 284.3, "PBEsol": 284.46}, "shifts": [{"from": "free RuCp2's C bonded to H, 2 C and Ru", "eV": {"r²SCAN": -0.04, "RPBE": -0.19, "PBEsol": 0.08}, "initial-state_part_in_r²SCAN_eV": 2.82, "final-state_part_in_r²SCAN_eV": -2.86}], "in_r²SCAN": {"bader_charge_without_and_with_the_hole_e": [-0.09, -1.01], "species'_gain_of_bader_electrons_with_the_hole": 0.97, "correction_for_the_hole's_images_already_included_eV": -0.01}}, {"line": "C 1s", "atom": "C3", "which_is": "C in C10H9Ru, bonded to H, 2 C and Ru", "atoms_like_it_with_itself": 9, "bond_lengths_ang": {"H": [1.08], "C": [1.41, 1.43], "Ru": [2.21]}, "height_over_the_clean_face's_outermost_heavy_atom_ang": 4.2, "doubt": "The hole draws much of an electron from the slab, although it lies over 4 Å above the surface. That state may be weak in a spectrum, whose main line would then lie higher.", "binding_energy_eV": {"r²SCAN": 284.82, "RPBE": 284.84, "PBEsol": 284.89}, "shifts": [{"from": "free RuCp2's C bonded to H, 2 C and Ru", "eV": {"r²SCAN": 0.52, "RPBE": 0.35, "PBEsol": 0.51}, "initial-state_part_in_r²SCAN_eV": 2.44, "final-state_part_in_r²SCAN_eV": -1.92}], "in_r²SCAN": {"bader_charge_without_and_with_the_hole_e": [-0.07, -1.23], "species'_gain_of_bader_electrons_with_the_hole": 0.69, "range_of_the_like_atoms'_initial-state_shifts_from_this_one_eV": [-0.36, 0.23], "correction_for_the_hole's_images_already_included_eV": -0.06}}, {"line": "Pt 4f7/2", "atom": "Pt4", "which_is": "surface Pt bonded to 9 Pt, and to C of the species", "atoms_like_it_with_itself": 1, "bond_lengths_ang": {"Pt": "2.77 to 2.88", "species C": [1.95]}, "height_over_the_clean_face's_outermost_heavy_atom_ang": 0.1, "binding_energy_eV": {"r²SCAN": 71.87, "RPBE": 71.77, "PBEsol": 71.73}, "shifts": [{"from": "the substrate's own line", "eV": {"r²SCAN": 0.81, "RPBE": 0.7, "PBEsol": 0.67}, "initial-state_part_in_r²SCAN_eV": 0.37, "final-state_part_in_r²SCAN_eV": 0.44}], "in_r²SCAN": {"bader_charge_without_and_with_the_hole_e": [0.08, 0.1], "correction_for_the_hole's_images_already_included_eV": 0.0}}, {"line": "Pt 4f7/2", "atom": "Pt5", "which_is": "surface Pt bonded to H and 9 Pt", "atoms_like_it_with_itself": 3, "bond_lengths_ang": {"H": [1.84], "Pt": "2.73 to 2.88"}, "height_over_the_clean_face's_outermost_heavy_atom_ang": 0.0, "binding_energy_eV": {"r²SCAN": 70.89, "RPBE": 70.86, "PBEsol": 70.85}, "shifts": [{"from": "the substrate's own line", "eV": {"r²SCAN": -0.18, "RPBE": -0.21, "PBEsol": -0.21}, "initial-state_part_in_r²SCAN_eV": -0.4, "final-state_part_in_r²SCAN_eV": 0.22}], "in_r²SCAN": {"bader_charge_without_and_with_the_hole_e": [-0.05, 0.02], "correction_for_the_hole's_images_already_included_eV": 0.0}}, {"line": "Pt 4f7/2", "atom": "Pt6", "which_is": "surface Pt bonded to 9 Pt, and to Ru of the species", "atoms_like_it_with_itself": 1, "bond_lengths_ang": {"Pt": "2.77 to 2.94", "species Ru": [3.03]}, "height_over_the_clean_face's_outermost_heavy_atom_ang": 0.2, "binding_energy_eV": {"r²SCAN": 70.86, "RPBE": 70.82, "PBEsol": 70.84}, "shifts": [{"from": "the substrate's own line", "eV": {"r²SCAN": -0.2, "RPBE": -0.24, "PBEsol": -0.23}, "initial-state_part_in_r²SCAN_eV": -0.33, "final-state_part_in_r²SCAN_eV": 0.13}], "in_r²SCAN": {"bader_charge_without_and_with_the_hole_e": [-0.06, -0.01], "correction_for_the_hole's_images_already_included_eV": 0.0}}], "agreement_of_the_functionals": {"shifts_whose_sign_they_agree_on": 5, "shifts_whose_sign_they_disagree_on": 0, "other_shifts_within_0.1_eV_of_zero_in_one_or_more": 1, "their_mean_span": "0.14 eV, or 39% of the shifts' mean size"}, "clean_face's_top_atoms'_binding_energies_in_r²SCAN_eV": ["Pt bonded to 9 Pt, 0.0 Å deep: 70.72", "Pt bonded to 12 Pt, 2.3 Å deep: 71.01"], "structure": {"about": "In Å, with z along the outward normal. The atoms with lines are numbered, and the rest of the species and the slab's nearest atoms follow.", "cell_ang": [[11.102, 0.0, 0.0], [-5.551, 9.615, 0.0], [0.0, 0.0, 23.0]], "atoms": ["Ru1 0.00 0.00 0.00", "C2 -0.98 -1.75 -1.17", "C3 1.77 0.84 1.03", "Pt4 -1.18 -1.98 -3.09", "Pt5 -4.01 -2.01 -3.20", "Pt6 0.18 0.43 -2.99", "C -1.90 -1.12 -0.27", "C -1.40 -1.25 1.06", "C -0.14 -1.91 0.99", "C 0.14 -2.19 -0.37", "H -2.84 -0.67 -0.55", "H -1.89 -0.90 1.95", "H 0.50 -2.15 1.83", "H 1.02 -2.70 -0.75", "C 0.33 2.23 -0.14", "C 1.61 1.57 -0.17", "C 0.58 1.03 1.80", "C -0.30 1.90 1.08", "H -0.07 2.87 -0.91", "H 2.34 1.65 -0.97", "H 2.62 0.24 1.29", "H 0.38 0.60 2.77", "H -1.28 2.23 1.40", "H -4.04 -0.36 -2.37", "Pt -1.22 2.86 -3.23", "Pt 2.95 0.44 -3.23", "Pt 1.60 -1.97 -3.25", "Pt 1.56 2.85 -3.27", "Pt -5.38 -4.38 -3.23", "Pt -2.61 -4.38 -3.23", "Pt -6.78 -1.98 -3.23", "Pt 0.18 -4.39 -3.24", "Pt -3.99 -3.56 -5.51", "Pt -2.59 0.50 -3.20", "Pt -2.60 -1.16 -5.46", "Pt -5.37 -1.15 -5.50", "Pt -1.22 -3.53 -5.47", "Pt 0.16 -1.15 -5.45", "Pt -5.43 0.47 -3.19", "Pt 1.53 1.22 -5.48", "Pt -1.20 1.22 -5.46", "Pt -6.78 2.85 -3.23", "Pt -8.15 -4.37 -3.22"]}, "run_times": ["the ground state of a slab in VASP, in PBEsol and then RPBE and then r²SCAN (85 atoms): 1,514 s on 16 vCPUs (Intel Xeon).", "a core hole of a slab in VASP, in PBEsol and then RPBE and then r²SCAN, 6 runs (85 atoms): 2,146 to 3,237 s each on 16 vCPUs (AMD EPYC, Intel Xeon)."]}